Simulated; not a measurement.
{"property": "adsorption energy", "adsorbate": "Cl", "adsorbate_name": "chlorine atom", "adsorbate_formula": "Cl", "surface": "bare amorphous Al₂O₃", "series": ["Adsorption of single atoms on bare amorphous Al₂O₃, changing the element", "Adsorption of Cl on bare Al₂O₃, changing its form and face", "Adsorption of Cl on amorphous Al₂O₃, changing how the surface is ended"], "definition": "The energy of the slab with one adsorbate, less those of the relaxed clean slab and the free adsorbate, so that a negative one means binding. It has no zero-point, thermal or spin–orbit term.", "method": "Plane-wave PAW DFT, with a dipole correction and Gaussian smearing of 0.01 eV, extrapolated to none. r²SCAN+rVV10 relaxed the slabs at a cutoff of 570 eV with the Γ point. rev-vdW-DF2, RPBE-D3, HSE06-D3 and ωB97M-V are self-consistent single points on those structures, at 510 eV (570 for ωB97M-V). D3 is the dftd3 library's, with zero damping for RPBE and Becke–Johnson damping for HSE06. The free adsorbate is in a box, at Γ. The DFT code's cutoffs are the middle of a smooth edge, and its single points have its search for lower electronic states. Its runs with the adsorbate are spin-polarised, with the total moment held.", "slab": "The slab was cut from a glass that the learned potential PET-MAD-S 1.6 quenched from the melt, and that r²SCAN+rVV10 relaxed to zero stress. Its lower part is held, and carries three split water molecules. That potential placed the water, and annealed the slab, and r²SCAN+rVV10 then chose among several forms. Its cell has 36 Al, 57 O and 6 H, and one adsorbate on one side, which is 0.90 per nm².", "search": "The learned potential PET-MAD with D3 proposed poses from 64 starts and 8 further moves. DFT took a few steps in 9 trials, and went on to relax 2. The search didn't look for reactions with the surface or for sites beneath it, which may lie lower. Starts were put in contact, so a barrier may lie between the gas and a structure here.", "known_errors": "Against 25 measured energies of small molecules on bare MgO, TiO₂ and ZnO, r²SCAN+rVV10 passed our check. It missed them by 0.12 eV on average (20% of their mean), always binding too strongly, and changes between like cases by 0.08 eV (23%). The other methods' errors in the energies were 9% in rev-vdW-DF2, 17% in RPBE-D3, 24% in HSE06-D3 and 19% in ωB97M-V. None of those adsorbates had Cl, so this case counts as unchecked. In 76 adsorptions of molecules on silicon and, less often, its oxide and nitride, mostly weak ones, the mean differences from our values corrected to CCSD(T) were 8% (0.05 eV) for r²SCAN+rVV10, 10% for rev-vdW-DF2, 12% for ωB97M-V, 15% for RPBE-D3 and 17% for HSE06-D3. In 70 random cases, two searches that were at least as thorough as this one differed by over 0.05 eV in five (by up to 1.2 eV, or about 50%), and in a sixth only one of them found a minimum with the molecule whole. So a lower structure is missed in a few per cent or more. In 25 cases, 1.3 to 2 times the area moved the energy by 0.02 eV on average (1%), and 0.19 at most. In 27 cases on nine crystalline faces, a slab half as thick again moved it by 0.01 eV on average (1%) and 0.08 at most, but on rutile TiO₂(110) the thickness moved it by up to 0.3 eV (12%). ", "notes": ["This is one patch of 1.1 nm² of one glass, whose sites differ from each other and from other patches'."], "adsorption_energy_eV": {"r²SCAN+rVV10": -1.81, "rev-vdW-DF2": -1.73, "RPBE-D3": -1.66, "HSE06-D3": -1.63, "ωB97M-V": -1.34}, "the_same_from_half_of_Cl2_eV": {"r²SCAN+rVV10": -0.5, "rev-vdW-DF2": -0.32, "RPBE-D3": -0.37, "HSE06-D3": -0.31, "ωB97M-V": -0.09}, "in_r²SCAN+rVV10": {"geometry": {"about": "A bond here is a distance within 0.4 Å of the sum of two covalent radii, or 0.3 Å with H.", "binding": "It is bonded to 1 Al of the surface.", "bonds_to_the_surface": {"adsorbate Cl to surface Al (which had bonds to 3 O)": {"ang": [2.15], "bond_index_ICOBI": [0.74]}}, "height_of_its_lowest_Cl_over_the_outermost_O_ang": 1.97, "largest_move_in_the_slab_but_for_H_ang": {"Al": 0.44}, "shortest_distance_to_its_periodic_images_ang": 10.36}, "parts_of_the_energy_eV": {"straining_the_slab": 0.87, "joining_the_two_in_those_shapes": -2.68}, "rVV10's_term_within_the_whole_eV": -0.08, "bader_charges_e": {"net_on_the_adsorbate's_atoms": -0.64, "at_its_closest_bonds_before_and_after": {"surface Al (which had bonds to 3 O)": [2.54, 2.56]}}, "shift_of_the_vacuum_level_on_adsorption_eV": 0.25, "moments_muB": {"free_adsorbate": 1.0, "clean_slab": 0.0, "slab_with_the_adsorbate": 1.0, "of_which_on_the_adsorbate_by_hirshfeld": 0.26, "largest_on_an_atom_of_the_slab": {"O": 0.65}}, "vibrations": {"about": "Harmonic and unscaled. The slab is fixed but for atoms bonded to the adsorbate (unless 6.5 or more times as heavy as their partner), so some modes are partly the slab's. The zero-point change is with all of it fixed. The adsorbed list has only modes with over 12% of their kinetic energy on the adsorbate. Modes against the surface are rough, and those under 100 cm⁻¹ aren't listed.", "rougher_modes_mostly_of_the_slab's_atom_that_also_stretch_the_bond": [{"per_cm": 640, "largest_share_of_one_Al–Cl_bond's_stretching": 0.33, "share_of_kinetic_energy_on_the_adsorbate": 0.04}, {"per_cm": 480, "largest_share_of_one_Al–Cl_bond's_stretching": 0.18, "share_of_kinetic_energy_on_the_adsorbate": 0.06}], "change_of_zero_point_energy_on_adsorption_eV": 0.03}, "structure": {"about": "In Å, from the slab's nearest atom, with z along the outward normal.", "cell_ang": [[10.363, 0.0, 0.0], [-0.074, 10.699, 0.0], [0.0, 0.0, 27.0]], "adsorbate": ["Cl -0.05 -0.73 2.02"], "nearest_atoms_of_the_slab": ["Al 0.00 0.00 0.00", "O -1.78 -0.01 0.05", "O 0.54 -1.27 -1.14", "O 0.97 1.29 -0.48", "O -1.84 -2.60 -0.53", "Al -2.87 -1.19 -0.88", "Al 2.22 -1.46 -1.57", "Al -0.63 -2.20 -2.07", "O 3.35 -0.13 -1.06", "Al 2.50 1.53 -1.21"]}}, "orbital_levels_from_the_vacuum_eV": {"about": "A thin slab's edges differ from a thick crystal's, and may be those of either face. An empty level within 1.2 eV of the vacuum is left out.", "r²SCAN+rVV10": {"clean_slab_over_the_whole_zone": {"highest_filled": -7.2, "lowest_empty": -2.87}, "free_adsorbate": {"highest_filled": -8.41, "lowest_empty": -7.13}, "with_the_adsorbate_on_the_mesh": {"highest_filled": -7.57, "lowest_empty": -6.62, "shares_of_those_on_the_adsorbate": [0.0, 0.26]}}, "HSE06": {"clean_slab_over_the_whole_zone": {"highest_filled": -8.03, "lowest_empty": -2.64}, "free_adsorbate": {"highest_filled": -9.18, "lowest_empty": -6.64}, "with_the_adsorbate_on_the_mesh": {"highest_filled": -8.44, "lowest_empty": -6.19, "shares_of_those_on_the_adsorbate": [0.0, 0.23]}}}, "runs_below": "They are those on the slab with its adsorbate, and any that ran out of memory. The references' had like inputs, and are left out with their warnings. The first steps were stopped after six on purpose, which the DFT code can call a failure.", "run_times": ["search for poses with the learned potential PET-MAD-S 1.6.0 and D3 (100 atoms): 653 s on 16 vCPUs (AMD EPYC).", "r²SCAN+rVV10 first steps from several poses in the DFT code, 3 runs (100 atoms): 140 to 456 s each on 8 vCPUs (AMD EPYC).", "r²SCAN+rVV10 relaxation, 2 runs (100 atoms): 83 to 207 s each on 8 vCPUs (AMD EPYC).", "r²SCAN+rVV10 forces at displaced structures, for vibrations, in the DFT code, 2 runs (100 atoms): 445 to 897 s each on 8 vCPUs (AMD EPYC, Intel Xeon).", "r²SCAN+rVV10 single point (100 atoms): 224 s on 8 vCPUs (AMD EPYC).", "rev-vdW-DF2 and RPBE single points (100 atoms): 149 s on 8 vCPUs (AMD EPYC).", "HSE06 single point (100 atoms): 31 s on one H200.", "ωB97M-V single point (100 atoms): 41 s on one H200."]}